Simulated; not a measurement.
{"formula": "Ti2Co21B6", "space_group": "Fm-3m", "property": "plasma frequency and Fermi velocity", "method": {"name": "r²SCAN", "program": "The DFT code and BoltzTraP2 26.3.1", "known_error": "In our tests on 28 metals, its plasma frequencies missed the measured ones by 13% in the median and were mostly too high, most of all in the magnets Fe and FeSn, at 1.7 and 2.6 times the measured."}, "notes": ["The sums over the Fermi surface are at 300 K, without spin–orbit coupling. The plasma frequency is Drude's, unscreened. All electrons are taken to have one mean free path λ, which isn't calculated. Correlations that make electrons heavier are left out.", "These are the figures of the magnetic order that is given, and can change much with that order.", "The remaining notes are on the crystal's structure and ground state.", "r²SCAN puts the magnetic metals Cr, Fe and Co too low in energy beside many of their compounds, so one that has been made can seem unstable, most of all where that element is among its competing phases.", "r²SCAN can give a metal moments that are too large, or that the real one lacks, and can choose the wrong order."], "caution": "Some of these results are doubtful; see the notes after them.", "values": {"plasma_frequency_eV": 2.87, "rms_fermi_velocity_1e5_m_per_s": 1.97, "resistivity_times_mean_free_path_1e-16_ohm_m2": 15.0, "spin_polarisation_of_current_percent": 51}, "structure": {"cell": {"a": 10.417}, "sites": [["Ti", "8c", 0.25, 0.25, 0.25], ["Co", "4a", 0, 0, 0], ["Co", "32f", 0.3823, 0.3823, 0.3823], ["Co", "48h", 0, 0.1715, 0.1715], ["B", "24e", 0.2747, 0, 0]], "relaxed_in": "r²SCAN", "starting_structure": "a calculated one from the Materials Project"}, "ground_state": {"method": "r²SCAN", "program": "dft", "energy_above_hull_meV_per_atom": 50, "magnetic_order": "ferromagnetic"}, "notes_on_the_results": {"notes": ["The mean plasma frequency is 2.49 eV for the majority spin and 1.42 eV for the minority spin, which add in squares. In these sums the two spins have 0.22 and 0.57 states per eV and atom, with root-mean-square velocities of 3.26 and 1.15 × 10⁵ m/s. With one relaxation time, the current's spin polarisation is 51%, in favour of the majority spin.", "A check of the slopes at some points suggests that the interpolation makes the plasma frequency about 3% too low."]}, "run_times": {"this_property": ["r²SCAN single point with band energies, 94 runs (29 atoms, 7×7×7 k-mesh, spin-polarised): from 29 s (bands at 20 k-points) to 2.4 min (bands at 190 k-points) on 16 vCPUs (AMD EPYC), summing to 2.1 h.", "BoltzTraP2, band interpolation and Boltzmann transport, 6 runs (29 atoms): from 8 s (34 bands, 73 irreducible k-points) to 49 s (34 bands, 1,240 irreducible k-points) on 4 vCPUs (AMD EPYC), summing to 1.8 min.", "BoltzTraP2, band interpolation and Boltzmann transport, 2 runs (29 atoms, 34 bands): 3.6 min (3,276 irreducible k-points) and 24 min (9,139 irreducible k-points) on 32 vCPUs (AMD EPYC).", "Together these used 48 vCPU-hours."]}}